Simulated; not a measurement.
{"formula": "BaLaNiS3", "space_group": "Cmcm", "property": "band gap", "method": {"name": "HSE06, without phonons or spin–orbit coupling", "program": "dft", "known_error": "In our tests on 44 magnetic insulators of 3d metals, HSE06 missed the measured gap, mostly an edge of absorption, by 0.7 eV on average, and was usually too wide."}, "notes": ["Whether the gap is direct is judged in the zone of the magnetic cell, which is twice as large as the crystal's primitive cell and folds its bands.", "HSE06 can open a false gap in a magnetic chalcogenide, pnictide or intermetallic compound of V, Cr, Fe, Co or Ni that is really a metal, or make a real gap far too wide: in one of our tests three times the measured one.", "The remaining notes are on the crystal's structure and ground state.", "r²SCAN's large moments can open a gap in a chalcogenide or pnictide of Fe, Co or Ni that is really a metal, as FeSe is, though a real gap may also be over twice as wide.", "r²SCAN+rVV10 can choose the wrong magnetic order, or give one to a crystal that really has none."], "values": {"band_gap_eV": 1.56, "gap_type": "indirect", "least_direct_gap_eV": 1.72, "sizes_of_the_largest_moments_within_atomic_spheres_μB": {"Ni": 0.92}}, "structure": {"cell": {"a": 4.161, "b": 12.903, "c": 10.945}, "sites": [["Ba", "4c", 0, 0.2592, 0.25], ["La", "4a", 0, 0, 0], ["Ni", "4c", 0, 0.5358, 0.25], ["S", "4c", 0, 0.9452, 0.25], ["S", "8f", 0, 0.3611, 0.5766]], "relaxed_in": "r²SCAN+rVV10", "starting_structure": "a calculated one from the Alexandria database"}, "ground_state": {"method": "r²SCAN+rVV10", "program": "dft", "energy_above_hull_meV_per_atom": 60, "band_gap_eV": 0.45, "magnetic_order": "antiferromagnetic"}, "run_times": {"this_property": ["HSE06 single point with band energies (24 atoms, 18 k-points, bands at 8 k-points, spin-polarised): 67 s on 32 vCPUs (AMD EPYC)."]}}